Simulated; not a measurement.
{"formula": "Rb3CoRh2S6", "space_group": "C2/m", "property": "band gap", "method": {"name": "HSE06, without phonons or spin–orbit coupling, but for the values that name the coupling", "program": "dft", "known_error": "In our tests on eight compounds of Cr, Fe, Co or Ni without moments, HSE06's gap was always wider than the measured one, by 0.5 to 2.3 eV, about as much as it lay above plain r²SCAN's."}, "notes": ["If this gap lies between the filled and the empty d levels of Co, HSE06 may overstate it, since in pyrite it sets such levels over 1 eV farther apart than GW does (Zhang and Jiang, 2021, Front. Chem. 9, 747972).", "HSE06's band edges were sought on its k-mesh, at points where the ground state's bands lie at or near their edges, and where its own levels pointed to a narrower gap. So a place that symmetry doesn't fix is usually taken from those bands, and is only rough.", "Coordinates of k are in the reciprocal axes of the conventional cell."], "structure": {"cell": {"a": 6.316, "b": 10.939, "c": 7.433, "beta": 106.45}, "sites": [["Rb", "2a", 0, 0, 0], ["Rb", "4g", 0, 0.3302, 0], ["Co", "2d", 0, 0.5, 0.5], ["Rh", "4h", 0, 0.1667, 0.5], ["S", "4i", 0.2285, 0, 0.6592], ["S", "8j", 0.2149, 0.3378, 0.658]], "relaxed_in": "r²SCAN", "starting_structure": "a calculated one from the Alexandria database"}, "values": {"band_gap_eV": 2.33, "gap_type": "indirect", "valence_top_at": "zone-boundary point k = (0, 1, 0)", "conduction_bottom_at": "near k = (0.49, 0.03, −0.41)", "least_direct_gap_eV": 2.42, "least_direct_gap_at": "near k = (0.45, 0.01, −0.43)", "band_gap_with_spin_orbit_eV": 2.33}, "ground_state": {"method": "r²SCAN", "program": "dft", "energy_above_hull_meV_per_atom": 34, "band_gap_eV": 1.26, "magnetic_order": "none"}, "notes_on_the_results": {"notes": ["Spin–orbit coupling doesn't change the gap in r²SCAN on this structure, and so is taken not to change HSE06's."]}, "run_times": {"this_property": ["HSE06 single point with band energies (12 atoms, 63 k-points, bands at 12 k-points): 36 s on 16 vCPUs (Intel Xeon).", "r²SCAN+SOC single point with band energies (12 atoms, 45 k-points, with a search for the band edges over many further k-points): 28 s on 16 vCPUs (Intel Xeon).", "Together these used 17 vCPU-minutes.", "Of these, the runs added for a study of the band edges with spin–orbit coupling (methods run: r²SCAN+SOC) used 7.5 vCPU-minutes.", "A calculation may also rest on runs that weren't added for it."]}}